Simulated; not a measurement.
{"formula": "W3Mo", "space_group": "P4/mmm", "property": "surface energy and work function", "of": {"face": "(0 0 1)", "termination": "half a plane of WMo, with 2 W at 1.58 Å beneath it as cut"}, "method": {"name": "r²SCAN on a slab", "program": "dft", "known_error": "In our r²SCAN tests, work functions were 0.2 eV too low on average and up to 0.7 (37 faces of 16 crystals), and five elements' mean surface energies within 21% of measurement; compounds' are untested."}, "notes": ["The surface stress is rough: in our test on one face of a metal, it went from 0.8 to 1.9 N/m with the mesh and the thickness.", "The cut leaves half of one plane on each side, and a face that ends in a whole plane can have very different values.", "The cut breaks 35.0 W–W (2.74 to 3.16 Å), 30.0 W–Mo (2.74 to 3.16 Å) and 5.0 Mo–Mo (3.16 Å) bonds per nm², for the two new faces together.", "The slab is bare and stoichiometric. A learned potential (PET-OMat) chose its cut and starting positions, from which r²SCAN relaxed it. A reconstruction may have been missed, and no other thickness was tried.", "The values leave out spin–orbit coupling."], "structure": {"cell": {"a": 4.475, "c": 3.164}, "sites": [["W", "1a", 0, 0, 0], ["W", "2e", 0, 0.5, 0.5], ["Mo", "1c", 0.5, 0.5, 0]], "relaxed_in": "r²SCAN", "starting_structure": "a calculated one from the Alexandria database", "slab": {"atoms": 40, "thickness_A": 15.8, "surface_cell": {"a": 4.48, "b": 8.95, "gamma": 90.0}}}, "values": {"surface_energy_J_per_m2": 4.12, "work_function_eV": 3.8, "tensile_surface_stress_averaged_over_directions_N_per_m": 2.4, "outer_atoms_move_out_from_slab_middle_A": {"W": -0.21, "Mo": -0.19}}, "ground_state": {"method": "r²SCAN", "program": "dft", "energy_above_hull_meV_per_atom": 3, "magnetic_order": "none"}, "notes_on_the_results": {"notes": ["Another cut of this face gives 4.19 J/m², as the mean of its two sides."]}, "run_times": {"this_property": ["The learned potential PET-OMat, first guess at the structure, which DFT may not use (4 atoms): 10 s on 4 vCPUs (AMD EPYC).", "The learned potential PET-OMat, screening and relaxations of candidate slabs, 3 runs (at most 112 atoms): from 33 s (1 face) to 67 s (13 faces) on 16 vCPUs (Intel Xeon), summing to 2.3 min.", "r²SCAN relaxation in a fixed cell, 6 runs (cell with vacuum): from 19 s (12 atoms, 108 k-points, 5 steps) to 2.4 min (40 atoms, 45 k-points, 7 steps) on 16 vCPUs (AMD EPYC), summing to 7.8 min.", "r²SCAN single point, 8 runs: from 14 s (8 atoms, 1,911 k-points) to 2.8 min (40 atoms, 90 k-points, cell with vacuum) on 16 vCPUs (AMD EPYC), summing to 7.8 min.", "r²SCAN single point, 4 runs: from 13 s (4 atoms, 3,549 k-points) to 46 s (8 atoms, 1,701 k-points) on 4 vCPUs (AMD EPYC), summing to 1.7 min.", "Together these used 4.9 vCPU-hours.", "These runs were for 6 cuts of its faces together."]}}